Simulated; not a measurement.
{"formula": "TaV2P", "space_group": "Cmcm", "property": "plasma frequency and Fermi velocity", "method": {"name": "r²SCAN", "program": "The DFT code and BoltzTraP2 26.3.1", "known_error": "In our tests on 28 metals, its plasma frequencies missed the measured ones by 13% in the median and were mostly too high, most of all in the magnets Fe and FeSn, at 1.7 and 2.6 times the measured."}, "notes": ["BoltzTraP2 interpolated the bands from 810 irreducible k-points. The sums over the Fermi surface are at 300 K, without spin–orbit coupling. The plasma frequency is Drude's, unscreened. All electrons are taken to have one mean free path λ, which isn't calculated. Correlations that make electrons heavier are left out."], "structure": {"cell": {"a": 3.277, "b": 9.202, "c": 7.361}, "sites": [["Ta", "4c", 0, 0.0439, 0.25], ["V", "8f", 0, 0.351, 0.0514], ["P", "4c", 0, 0.7592, 0.25]], "relaxed_in": "r²SCAN", "starting_structure": "a calculated one from the Alexandria database"}, "values": {"plasma_frequency_eV": 3.46, "rms_fermi_velocity_1e5_m_per_s": 3.61, "resistivity_times_mean_free_path_1e-16_ohm_m2": 15.6, "lowest_plasma_frequency_eV": 3.39, "highest_plasma_frequency_eV": 3.53, "resistivity_times_mean_free_path_along_best_axis_1e-16_ohm_m2": 15.0, "resistivity_times_mean_free_path_along_worst_axis_1e-16_ohm_m2": 16.4}, "ground_state": {"method": "r²SCAN", "program": "dft", "energy_above_hull_meV_per_atom": 0, "magnetic_order": "none"}, "notes_on_the_results": {"notes": ["The plasma frequency is 3.53 eV along c, 3.45 along b and 3.39 along a, with a root mean square of 3.46. On their own k-mesh, these sums have 0.49 states per eV and atom at the Fermi level.", "The resistivity times λ is 15.0 × 10⁻¹⁶ Ω m² along b, 15.5 along c and 16.4 along a, with a harmonic mean of 15.6."]}, "run_times": {"this_property": ["r²SCAN single point with band energies (8 atoms, 432 k-points, bands at 144 k-points): 16 s on 4 vCPUs (AMD EPYC).", "r²SCAN single point with band energies, 4 runs (8 atoms, 432 k-points): from 10 s to 16 s (both of those: bands at 320 k-points) on 16 vCPUs (AMD EPYC), summing to 52 s.", "BoltzTraP2, band interpolation and Boltzmann transport, 3 runs (8 atoms, 6 bands): from 3 s (144 irreducible k-points) to 5 s (810 irreducible k-points) on 4 vCPUs (Intel Xeon), summing to 11 s.", "Together these used 16 vCPU-minutes."]}}